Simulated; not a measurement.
{"material": "amorphous SiO₂/largely crystalline HfO₂ with an oxide layer of 75% Ta and 25% Zr", "family": "dipole layers between amorphous silica and largely crystalline hafnia", "design": {"dopant": "Zr", "codopant": "Ta", "share": 75}, "added_cations_1e14_per_cm2": {"Ta": 5.44, "Zr": 1.81}, "method": "Learned potentials made this structure. NEP89 quenched the two films, and PET-MAD relaxed them, and then, with every mass set to 25 u, melted the middle of the stack at 5000 K, held it at 3200 K for 4.5 ps, cooled it to 1400 K in 9 ps and then to 100 K, and relaxed it. r²SCAN at 500 eV (PAW, Γ point, dipole correction) then relaxed it for up to 12 steps, towards 0.12 eV/Å. Atoms tagged 0 stayed where the potentials put them, and those tagged 2 moved as one body. The undoped stacks' and crystalline oxides' values were calculated beforehand in the DFT code, with the same PAW files. A threshold shift is the vacuum step of a blank, which is the same stack with a layer of HfO₂, less this stack's.", "check_against_measurements": "This method missed its check: for six elements, differences between mean shifts were 0.32 V off, where 0.25 was allowed and predicting no change gives 0.44. That supports a large change's direction, and not its size. The other quantities are unchecked. No measured shift was compared for Zr.", "limits": "There is no silicon channel, gate metal or fixed charge, and the layer was put at the interface by hand. The potentials have no explicit long-range electrostatics. PET-MAD's energies favour large dipoles more than r²SCAN's do, so it probably exaggerates differences between layers. The slab's free faces can set its gap. The melt's height is fixed by an assumed volume for each oxide, which the added thickness mostly repeats.", "note": "This is one small glass. Its step scatters from glass to glass by 0.6 to 1.2 V, depending on the layer, so only the mean of many is a prediction. A state's shares are as the DFT code divides it among the atoms, and another division would give other shares.", "zero_of_the_shifts": "The blank only adds HfO₂ to HfO₂, which should shift nothing, yet its vacuum step lies 0.26 ± 0.05 V from that of the stack with no layer, for an unknown cause. So the zero of these shifts is unsure by about that much, and those from the blank were mostly more negative than the measured ones. This layer's mean shift is negative from the blank and positive from the stack with no layer, so the calculation doesn't show which way it moves a threshold.", "threshold_shift_of_all_cells_V": {"mean": -0.092, "standard_error": 0.071, "cells": 126, "mean_from_the_stack_with_no_layer": 0.18}, "r2SCAN": {"vacuum_step_hafnia_less_silica_eV": 1.171, "slab_gap_eV": 2.075, "highest_filled_state_shares": {"O": 0.95, "Si": 0.0, "Hf": 0.03, "Ta": 0.02, "Zr": 0.0}, "lowest_empty_state_shares": {"O": 0.51, "Si": 0.49, "Hf": 0.0, "Ta": 0.0, "Zr": 0.0}, "threshold_shift_V": -2.599, "largest_force_left_eV_per_angstrom": 0.081, "dopants": {"Ta": {"effective_coordination_number": 4.94, "oxygen_bond_angstrom": 1.936, "share_of_its_oxygens_on_Si": 0.12, "share_of_its_oxygens_on_Hf": 0.38}, "Zr": {"effective_coordination_number": 4.82, "oxygen_bond_angstrom": 2.052, "share_of_its_oxygens_on_Si": 0.0, "share_of_its_oxygens_on_Hf": 0.33}}, "Si_O_Si_bridges": 46, "oxygens_on_one_Si": 3, "O_O_bonds": 0}, "structure_from_the_learned_potentials": {"cell_angstrom": [10.5, 10.5, 30.0], "elements": "O Si Si Si O O O Si O O O Si Si O Si O Si Si Si O Si O O Si O O O Si Si O O O O O Si O O Si O O Si O O O O Si O O Si O O O O Si O Si O O O Si Si O O Si O O O O O O O O O O O O O O O Hf O O O Hf O O O Hf O O Hf O Hf O O O O Hf O O O Hf O O Hf O O Hf Hf Hf O O O Hf O Hf O O O O O Hf Hf Hf Hf O O O Hf Hf O O Hf O O O Hf Hf Hf O Hf O O O O O O O O O O O Ta Zr Ta O O O O Ta O O O O O O Ta Ta Zr Ta O", "tags": "001111000001101110010001101001100011101001111100110101001111100011011110122121111112121212212111211222211221211221212212121221111222122211212221111111111111111111111111111", "positions_angstrom": [[3.377, 3.662, 6.045], [4.443, 4.417, 7.029], [7.159, 6.566, 9.189], [3.784, 1.169, 12.439], [7.484, 6.904, 12.298], [1.344, 6.475, 11.705], [4.053, 10.207, 8.493], [3.452, 9.07, 7.49], [10.32, 10.194, 5.858], [0.429, 7.787, 7.142], [9.6, 4.135, 7.356], [3.518, 8.872, 12.063], [4.812, 10.396, 9.925], [0.727, 4.237, 5.401], [5.511, 3.563, 13.74], [4.198, 1.119, 10.831], [0.758, 7.935, 11.344], [1.226, 7.245, 8.49], [0.24, 4.218, 8.475], [2.997, 9.177, 18.569], [5.361, 7.169, 6.973], [0.87, 9.965, 8.313], [9.397, 2.346, 5.368], [8.275, 8.094, 11.486], [0.77, 1.177, 10.194], [4.699, 8.564, 6.586], [8.217, 1.891, 10.968], [9.644, 3.925, 5.769], [10.428, 0.563, 8.988], [1.917, 9.017, 11.718], [9.052, 10.418, 9.536], [4.219, 6.012, 6.906], [7.773, 5.666, 8.001], [6.551, 6.678, 5.981], [1.292, 2.162, 11.341], [4.536, 2.38, 13.138], [9.979, 3.704, 9.791], [0.819, 9.331, 6.813], [6.669, 2.724, 14.481], [2.749, 7.837, 8.328], [1.814, 3.294, 6.248], [8.167, 7.6, 9.918], [2.198, 1.512, 12.462], [3.924, 10.14, 13.003], [3.063, 3.618, 18.49], [2.768, 6.037, 12.321], [6.019, 4.172, 6.636], [0.948, 5.666, 8.586], [7.825, 0.342, 10.501], [6.384, 0.288, 9.734], [9.992, 1.498, 7.735], [9.815, 8.185, 12.001], [1.41, 1.772, 5.837], [3.354, 4.186, 9.942], [2.364, 9.515, 6.362], [7.235, 5.285, 6.491], [3.683, 7.35, 12.636], [2.25, 3.22, 10.463], [0.525, 7.893, 9.766], [9.217, 3.191, 11.158], [7.144, 5.359, 11.818], [4.112, 3.984, 8.553], [5.928, 7.349, 8.501], [10.37, 1.303, 6.154], [6.612, 5.519, 10.285], [0.01, 2.805, 12.066], [1.483, 3.366, 7.846], [7.716, 9.632, 11.61], [4.495, 9.025, 10.761], [8.51, 4.465, 11.83], [3.594, 5.347, 10.975], [8.346, 4.826, 5.374], [10.458, 3.656, 15.057], [3.383, 5.314, 22.815], [10.382, 0.062, 22.812], [8.718, 6.703, 20.891], [6.882, 7.841, 22.625], [6.844, 1.376, 19.192], [8.991, 8.639, 16.501], [3.317, 7.952, 20.44], [5.162, 6.703, 20.972], [1.672, 1.422, 20.909], [3.388, 0.319, 15.998], [10.383, 3.84, 24.201], [4.049, 7.577, 15.598], [8.631, 2.546, 24.572], [10.304, 1.506, 19.159], [1.633, 1.176, 23.094], [2.366, 5.112, 13.547], [5.132, 7.798, 24.58], [3.383, 3.838, 24.197], [8.882, 5.865, 17.227], [5.134, 1.175, 23.095], [1.687, 9.21, 20.725], [1.627, 6.659, 20.912], [2.614, 3.314, 15.731], [3.381, 2.587, 22.611], [8.694, 0.27, 19.304], [5.096, 1.429, 20.998], [1.636, 4.986, 24.631], [3.383, 0.06, 22.809], [8.633, 6.432, 23.112], [1.632, 2.546, 24.565], [1.741, 3.962, 20.675], [1.666, 5.299, 19.101], [8.633, 10.242, 24.628], [10.384, 5.316, 22.819], [6.966, 8.088, 20.505], [10.382, 9.095, 24.207], [1.483, 0.218, 19.215], [6.764, 0.057, 15.321], [5.133, 2.544, 24.567], [10.375, 2.591, 22.614], [8.619, 5.39, 19.248], [5.133, 4.985, 24.63], [10.437, 8.125, 20.497], [10.374, 7.842, 22.626], [8.63, 7.799, 24.587], [8.077, 3.225, 16.626], [6.881, 2.589, 22.612], [5.237, 9.558, 17.373], [8.632, 1.179, 23.097], [6.87, 2.85, 20.544], [5.135, 6.427, 23.108], [6.884, 3.838, 24.2], [5.272, 5.455, 17.188], [5.113, 9.155, 20.466], [1.588, 1.285, 17.45], [5.278, 0.121, 19.152], [3.383, 9.094, 24.204], [6.885, 5.314, 22.817], [1.634, 10.241, 24.626], [10.382, 2.927, 20.539], [5.132, 10.241, 24.626], [1.63, 7.799, 24.579], [8.635, 4.987, 24.632], [5.302, 5.484, 19.233], [3.388, 2.705, 20.46], [6.883, 9.093, 24.206], [5.005, 3.954, 20.552], [1.633, 6.428, 23.109], [6.884, 0.061, 22.812], [3.38, 7.839, 22.623], [8.595, 1.472, 21.005], [6.012, 4.421, 12.441], [1.571, 8.528, 16.389], [0.114, 6.87, 18.862], [10.367, 9.5, 18.91], [6.958, 4.22, 19.009], [6.594, 7.729, 15.908], [10.453, 6.195, 15.088], [8.666, 9.251, 20.783], [7.226, 9.307, 16.689], [10.472, 7.377, 16.806], [3.37, 9.083, 16.631], [4.717, 4.681, 14.588], [7.201, 9.331, 18.765], [1.536, 5.529, 16.974], [6.912, 6.726, 19.062], [1.389, 4.756, 15.237], [8.632, 3.975, 20.811], [3.547, 1.187, 18.999], [5.23, 2.037, 16.994], [7.138, 5.526, 14.759], [3.432, 6.445, 19.053], [8.126, 0.62, 17.238], [5.47, 6.217, 15.578], [6.916, 1.817, 16.207], [8.747, 4.8, 15.603], [3.156, 2.129, 17.064], [10.362, 4.299, 19.002]]}, "structure_after_r2SCAN": {"cell_angstrom": [10.5, 10.5, 30.0], "elements": "O Si Si Si O O O Si O O O Si Si O Si O Si Si Si O Si O O Si O O O Si Si O O O O O Si O O Si O O Si O O O O Si O O Si O O O O Si O Si O O O Si Si O O Si O O O O O O O O O O O O O O O Hf O O O Hf O O O Hf O O Hf O Hf O O O O Hf O O O Hf O O Hf O O Hf Hf Hf O O O Hf O Hf O O O O O Hf Hf Hf Hf O O O Hf Hf O O Hf O O O Hf Hf Hf O Hf O O O O O O O O O O O Ta Zr Ta O O O O Ta O O O O O O Ta Ta Zr Ta O", "tags": "001111000001101110010001101001100011101001111100110101001111100011011110122121111112121212212111211222211221211221212212121221111222122211212221111111111111111111111111111", "positions_angstrom": [[3.377, 3.662, 6.045], [4.443, 4.417, 7.029], [7.147, 6.546, 9.212], [3.858, 1.153, 12.452], [7.479, 6.859, 12.312], [1.456, 6.403, 11.846], [4.053, 10.207, 8.493], [3.452, 9.07, 7.49], [10.32, 10.194, 5.858], [0.429, 7.787, 7.142], [9.6, 4.135, 7.356], [3.564, 8.851, 12.082], [4.827, 10.374, 9.93], [0.727, 4.237, 5.401], [5.785, 3.353, 13.771], [4.248, 1.11, 10.828], [0.827, 7.835, 11.423], [1.226, 7.245, 8.49], [0.24, 4.218, 8.475], [3.951, 8.851, 18.613], [5.361, 7.169, 6.973], [0.87, 9.965, 8.313], [9.397, 2.346, 5.368], [8.307, 8.034, 11.519], [0.814, 1.17, 10.171], [4.699, 8.564, 6.586], [8.241, 1.857, 10.976], [9.644, 3.925, 5.769], [10.428, 0.563, 8.988], [1.954, 8.957, 11.775], [9.064, 10.408, 9.532], [4.219, 6.012, 6.906], [7.773, 5.666, 8.001], [6.551, 6.678, 5.981], [1.34, 2.136, 11.347], [4.628, 2.34, 13.152], [10.011, 3.637, 9.766], [0.819, 9.331, 6.813], [6.897, 2.348, 14.335], [2.749, 7.837, 8.328], [1.814, 3.294, 6.248], [8.173, 7.571, 9.934], [2.266, 1.488, 12.448], [3.996, 10.122, 12.994], [3.904, 3.278, 18.505], [2.952, 6.004, 12.333], [6.019, 4.172, 6.636], [0.948, 5.666, 8.586], [7.849, 0.301, 10.528], [6.413, 0.221, 9.749], [9.992, 1.498, 7.735], [9.851, 8.058, 12.024], [1.41, 1.772, 5.837], [3.4, 4.176, 9.964], [2.364, 9.515, 6.362], [7.235, 5.285, 6.491], [3.806, 7.35, 12.647], [2.281, 3.234, 10.496], [0.601, 7.829, 9.831], [9.254, 3.149, 11.146], [7.204, 5.295, 11.837], [4.112, 3.984, 8.553], [5.928, 7.349, 8.501], [10.37, 1.303, 6.154], [6.624, 5.492, 10.307], [0.04, 2.758, 12.058], [1.483, 3.366, 7.846], [7.784, 9.587, 11.628], [4.491, 9.003, 10.738], [8.611, 4.482, 11.739], [3.674, 5.401, 10.894], [8.346, 4.826, 5.374], [11.254, 3.442, 15.093], [4.316, 4.975, 22.853], [11.315, -0.276, 22.85], [9.648, 6.379, 20.938], [7.815, 7.502, 22.663], [7.754, 1.028, 19.282], [9.874, 8.373, 16.578], [4.247, 7.605, 20.49], [6.097, 6.364, 21.0], [2.586, 1.081, 20.939], [4.282, 0.03, 15.977], [11.316, 3.501, 24.238], [4.922, 7.35, 15.608], [9.564, 2.207, 24.61], [11.213, 1.158, 19.179], [2.565, 0.838, 23.132], [2.891, 4.916, 13.466], [6.064, 7.46, 24.618], [4.316, 3.5, 24.235], [9.734, 5.503, 17.241], [6.067, 0.837, 23.132], [2.611, 8.866, 20.756], [2.54, 6.323, 20.94], [3.356, 2.966, 15.767], [4.314, 2.248, 22.649], [9.589, -0.054, 19.324], [5.994, 1.082, 21.026], [2.569, 4.647, 24.669], [4.315, -0.278, 22.847], [9.565, 6.093, 23.15], [2.565, 2.207, 24.603], [2.66, 3.627, 20.731], [2.569, 4.967, 19.173], [9.566, 9.904, 24.666], [11.316, 4.977, 22.857], [7.891, 7.757, 20.547], [11.314, 8.757, 24.245], [2.388, -0.137, 19.267], [7.657, -0.284, 15.19], [6.065, 2.206, 24.604], [11.308, 2.252, 22.651], [9.551, 5.052, 19.299], [6.066, 4.646, 24.668], [11.344, 7.791, 20.552], [11.306, 7.504, 22.664], [9.563, 7.461, 24.625], [8.809, 2.903, 16.164], [7.814, 2.25, 22.65], [6.143, 9.275, 17.357], [9.565, 0.84, 23.135], [7.785, 2.523, 20.587], [6.068, 6.089, 23.146], [7.817, 3.499, 24.238], [6.223, 5.212, 17.222], [6.039, 8.812, 20.49], [2.475, 0.873, 17.471], [6.185, -0.207, 19.197], [4.316, 8.755, 24.242], [7.817, 4.975, 22.855], [2.567, 9.902, 24.663], [11.297, 2.574, 20.58], [6.064, 9.902, 24.664], [2.563, 7.461, 24.617], [9.567, 4.648, 24.67], [6.243, 5.162, 19.268], [4.3, 2.363, 20.509], [7.816, 8.755, 24.244], [5.914, 3.609, 20.549], [2.566, 6.09, 23.146], [7.816, -0.278, 22.85], [4.313, 7.5, 22.661], [9.534, 1.139, 21.028], [6.152, 4.263, 12.436], [2.448, 8.239, 16.455], [0.978, 6.518, 18.922], [11.28, 9.143, 18.934], [7.895, 3.874, 19.023], [7.51, 7.435, 15.881], [11.291, 5.982, 15.136], [9.574, 8.94, 20.802], [8.102, 9.042, 16.683], [11.357, 7.105, 16.902], [4.25, 8.823, 16.667], [5.248, 4.519, 14.745], [8.099, 9.007, 18.771], [2.388, 5.259, 17.022], [7.854, 6.394, 19.112], [2.221, 4.478, 15.304], [9.552, 3.646, 20.849], [4.451, 0.866, 19.018], [6.062, 1.75, 17.014], [7.845, 5.195, 14.617], [4.355, 6.093, 19.106], [8.824, 0.394, 17.208], [6.309, 5.971, 15.606], [7.62, 1.488, 16.014], [9.554, 4.64, 15.522], [3.993, 1.811, 17.114], [11.283, 3.947, 19.041]]}, "run_times": ["melt and quench of 2 cells with the learned potential PET-MAD, 64 runs (171 atoms): 2,105 to 7,622 s each on 4 vCPUs (AMD EPYC, Intel Xeon).", "r²SCAN relaxation, 127 runs (171 atoms): 131 to 678 s each on 16 vCPUs (AMD EPYC, Intel Xeon).", "HSE06 single point, 4 runs (171 atoms): 549 to 724 s each on 16 vCPUs (AMD EPYC)."]}